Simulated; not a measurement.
{"formula": "LaYSb2", "space_group": "R-3m", "property": "relaxed structure and formation energy", "method": {"name": "r²SCAN+rVV10", "program": "dft"}, "notes": ["A learned potential took the relaxation's first steps, and DFT finished it. No distortion of lower symmetry was looked for, except any that an order of spins or orbitals brings, so the crystal may be unstable against one.", "The values with spin–orbit coupling rest on a further run, with no atom moved. All the others leave it out.", "The hull is built from a list of measured and predicted phases of these elements, in the same method. Most of those were relaxed by a learned potential and then loosely by DFT, which in a few left the potential's cell as it was.", "In our tests the cohesive energies of 22 transition metals missed by 0.4 eV per atom on average, and a compound carries its elements' errors in proportion.", "The states at the Fermi level are averaged over about 0.1 eV.", "The formation energy is relative to double hcp La, hcp Y (ferromagnetic in r²SCAN+rVV10, unlike the real metal; the moments lower that metal by about 40 meV per Y atom) and rhombohedral Sb.", "Our list of phases has no other structure of this formula, so none was compared."], "structure": {"cell": {"a": 4.5, "c": 21.983}, "sites": [["La", "3a", 0, 0, 0], ["Y", "3b", 0, 0, 0.5], ["Sb", "6c", 0, 0, 0.2456]], "relaxed_in": "r²SCAN+rVV10", "before_relaxation": {"source": "a calculated one from the Alexandria database", "space_group": "R-3m", "cell": {"a": 4.516, "c": 22.015}, "sites": [["La", "3a", 0, 0, 0], ["Y", "3b", 0, 0, 0.5], ["Sb", "6c", 0, 0, 0.2458]]}}, "values": {"formation_energy_eV_per_atom": -1.456, "energy_above_hull_meV_per_atom": 6, "cohesive_energy_eV_per_atom": 5.0, "band_gap_eV": 0.0, "states_at_fermi_level_per_eV_per_atom": 0.1, "unenhanced_sommerfeld_coefficient_mJ_per_K2_per_mol_of_atoms": 0.24, "density_g_per_cm3": 6.09, "volume_Å3_per_atom": 32.13, "magnetic_order": "none", "formation_energy_with_spin_orbit_eV_per_atom": -1.461, "band_gap_with_spin_orbit_eV": 0.0, "states_at_fermi_level_with_spin_orbit_per_eV_per_atom": 0.11, "dimensions_of_bonding": 3, "is_polar": false, "nearest_neighbours_Å": {"Y–Sb": 3.12, "La–Sb": 3.24}, "neighbours": {"La": "6 Sb at 3.24 Å [octahedron]", "Y": "6 Sb at 3.12 Å [octahedron]", "Sb": "3 Y at 3.12 Å and 3 La at 3.24 Å"}, "lowest_mixture_of_other_formulas": [{"formula": "YSb", "space_group": "Fm-3m", "share_of_atoms": 0.5, "formation_energy_eV_per_atom": -1.405, "structure_is_from": "the Materials Project"}, {"formula": "LaSb", "space_group": "Fm-3m", "share_of_atoms": 0.5, "formation_energy_eV_per_atom": -1.52, "structure_is_from": "the Materials Project"}], "energy_above_that_mixture_meV_per_atom": 6}, "notes_on_the_results": {"notes": ["The relaxed crystal is itself among the listed phases, one from Alexandria.", "No lower state came from starting with parallel spins.", "It has no gap, as the valence and conduction bands overlap, by at least 0.51 eV.", "With spin–orbit coupling it has no gap, as the valence and conduction bands overlap by at least 0.70 eV. Without it there is none, as they overlap by at least 0.51 eV. The two overlaps come from different k-points, so a change in them needn't all be the coupling's."], "on_the_method": {"known_error": "On compounds with a large volume per atom in our tests, it missed measured formation enthalpies by 0.06 eV per atom and volumes by 1.7% on average. Its competing phases and elements may have used any of our builds. Put on one zero, their energies agreed within 0.13 meV per atom in nine of ten, but about one magnetic run in fifty ended in another state."}}, "run_times": {"relaxation_and_ground_state": ["The learned potential PET-MAD, first guess at the structure, which DFT may not use (4 atoms): 13 s on 4 vCPUs (AMD EPYC).", "r²SCAN+rVV10 single point, 4 runs (4 atoms): from 8 s to 13 s (both of those: 256 k-points, spin-polarised, light settings) on 4 vCPUs (AMD EPYC), summing to 39 s.", "r²SCAN+rVV10 relaxation (4 atoms, 320 k-points, 5 steps): 12 s on 4 vCPUs (AMD EPYC).", "r²SCAN+rVV10 relaxation (4 atoms, 1,728 k-points, 4 steps): 12 s on 16 vCPUs (AMD EPYC).", "r²SCAN+rVV10 single point with band energies, 2 runs (4 atoms, 392 k-points): 11 s (bands at 8 k-points) and 13 s (bands at 180 k-points) on 4 vCPUs (AMD EPYC).", "r²SCAN+rVV10 single point with band energies (4 atoms, 392 k-points, bands at 663 k-points): 8 s on 16 vCPUs (AMD EPYC).", "r²SCAN+rVV10 single point with density of states (4 atoms, 1,323 k-points): 8 s on 16 vCPUs (AMD EPYC).", "r²SCAN+rVV10+SOC single point with density of states (4 atoms, 1,323 k-points): 16 s on 16 vCPUs (AMD EPYC).", "r²SCAN+rVV10+SOC single point with band energies (4 atoms, 1,323 k-points, bands at 10 k-points): 12 s on 16 vCPUs (AMD EPYC).", "Together these used 21 vCPU-minutes."]}}